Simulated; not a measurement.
{"formula": "SrLaSe2", "space_group": "R-3m", "property": "plasma frequency and Fermi velocity", "method": {"name": "r²SCAN+rVV10", "program": "The DFT code and BoltzTraP2 26.3.1", "known_error": "In our tests on 28 metals, its plasma frequencies missed the measured ones by 13% in the median and were mostly too high, most of all in the magnets Fe and FeSn, at 1.7 and 2.6 times the measured."}, "notes": ["BoltzTraP2 interpolated the bands from 208 irreducible k-points. The sums over the Fermi surface are at 300 K, without spin–orbit coupling. The plasma frequency is Drude's, unscreened. All electrons are taken to have one mean free path λ, which isn't calculated. Correlations that make electrons heavier are left out."], "structure": {"cell": {"a": 4.317, "c": 21.56}, "sites": [["Sr", "3a", 0, 0, 0], ["La", "3b", 0, 0, 0.5], ["Se", "6c", 0, 0, 0.2491]], "relaxed_in": "r²SCAN+rVV10", "starting_structure": "a calculated one from the Alexandria database"}, "values": {"plasma_frequency_eV": 3.71, "rms_fermi_velocity_1e5_m_per_s": 5.87, "resistivity_times_mean_free_path_1e-16_ohm_m2": 21.9, "lowest_plasma_frequency_eV": 3.36, "highest_plasma_frequency_eV": 3.88, "resistivity_times_mean_free_path_along_best_axis_1e-16_ohm_m2": 20.5, "resistivity_times_mean_free_path_along_worst_axis_1e-16_ohm_m2": 25.5}, "ground_state": {"method": "r²SCAN+rVV10", "program": "dft", "energy_above_hull_meV_per_atom": 48, "magnetic_order": "none"}, "notes_on_the_results": {"notes": ["The plasma frequency is 3.88 eV in the ab plane and 3.36 along c, with a root mean square of 3.71. On their own k-mesh, these sums have 0.44 states per eV and atom at the Fermi level.", "The resistivity times λ is 20.5 × 10⁻¹⁶ Ω m² in the ab plane and 25.5 along c, with a harmonic mean of 21.9."]}, "run_times": {"this_property": ["r²SCAN+rVV10 single point with band energies, 2 runs (4 atoms, 400 k-points): 16 s (bands at 208 k-points) and 22 s (bands at 88 k-points) on 4 vCPUs (Intel Xeon).", "r²SCAN+rVV10 single point with band energies (4 atoms, 400 k-points, bands at 320 k-points): 9 s on 16 vCPUs (Intel Xeon).", "BoltzTraP2, band interpolation and Boltzmann transport, 2 runs (4 atoms, 2 bands): 4 s (88 irreducible k-points) and 4 s (208 irreducible k-points) on 4 vCPUs (AMD EPYC).", "Together these used 5.5 vCPU-minutes."]}}